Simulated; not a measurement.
{"formula": "Hg3TeS2F6", "space_group": "P-3m1", "property": "refractive index and optical absorption", "method": {"name": "r²SCAN+rVV10 by independent particles, moved to HSE06's gap, without excitons, local fields, phonons or spin–orbit coupling", "program": "dft", "known_error": "In our tests on 54 crystals with direct gaps over 1.2 eV, it missed the refractive index measured below the gap by 3% on average, while Abbe numbers were about a quarter too high, and absorption near the edge was often only half the measured."}, "notes": ["Local fields would lower the index and the absorption most for light polarised perpendicular to its layers. In our tests on four layered semiconductors, that index less the one within the layers was 0.2 to 0.6 too high, so a large birefringence may be half the real one, and a small one many times too small or of the wrong sign. If p, d or f levels of Hg and Te form a band edge, spin–orbit coupling mixes them, which can brighten a weak or forbidden transition, though not one that parity forbids.", "The onsets share the error of HSE06's gap. In our tests on 150 semiconductors to which it gave 1 to 4 eV, HSE06 missed the measured gap by 0.3 eV on average, and was up to about 1 eV too narrow in ionic ones.", "Coordinates of k are in the reciprocal axes of the conventional cell.", "The remaining notes are on the crystal's structure and ground state.", "The gap of a halide in r²SCAN+rVV10 is typically 25 to 35% too narrow, by our tests."], "structure": {"cell": {"a": 7.769, "c": 4.638}, "sites": [["Hg", "3e", 0.5, 0, 0], ["Te", "1b", 0, 0, 0.5], ["S", "2d", "1/3", "2/3", 0.1677], ["F", "6i", 0.1287, 0.8713, 0.2564]], "relaxed_in": "r²SCAN+rVV10", "starting_structure": "a calculated one, made by putting other elements into a structure from the Materials Project or the Crystallography Open Database and relaxing it with the learned potential PET-OMat"}, "values": {"refractive_index_at_long_wavelengths": 2.1, "electronic_permittivity": 4.4, "refractive_index_at_589_nm": 2.27, "refractive_index_at_589_nm_by_polarisation": {"across c": 2.42, "along c": 1.94}, "birefringence_at_long_wavelengths": 0.353, "birefringence_at_589_nm": 0.481, "abbe_number": null, "onset_of_direct_absorption_at_1_per_μm_eV": 2.69, "onset_above_band_gap_eV": 0.21, "onset_of_direct_absorption_at_10_per_μm_eV": 2.7, "direct_absorption_at_589_nm_per_μm": 0, "efficiency_of_an_ideal_solar_cell_0.5_μm_thick_by_direct_absorption_percent": 8.2}, "ground_state": {"method": "r²SCAN+rVV10", "program": "dft", "energy_above_hull_meV_per_atom": 98, "magnetic_order": "none"}, "notes_on_the_results": {"notes": ["Every transition is moved up by 0.91 eV, which makes the least direct gap 2.69 eV, as in HSE06. The band gap in HSE06 is 2.48 eV, and without phonons nothing is absorbed between the two.", "The transition across r²SCAN+rVV10's least direct gap, at a point near k = (0, 0.25, 0.05), is weak: its Kane energy 2|p|²/m is 0.90 eV, as a mean over polarisations (1.3 across c and 0.03 along c). The first transition at that point whose mean Kane energy is 1 eV or more lies 2.43 eV higher. But absorption is strong just above that gap, so the transition across the least direct gap doesn't describe the edge.", "The polarisations' onsets lie close together: their spread, from where one reaches 1 per μm to where all do, is 0.07 eV.", "Up to 10 eV, the mean ε₂, smoothed by 0.1 eV, has 5 peaks, of which the lowest in energy and the most prominent are 3.1 at 3.2 eV, 7.5 at 5.6 eV, 5.5 at 6.3 eV and 5.1 at 7.0 eV.", "The mean index rises by 0.2832 from 656 to 486 nm, for an Abbe number of 4.5, which doesn't count, since the crystal absorbs at or near those wavelengths.", "Sunlight (AM1.5G) offers 6.5 mA/cm² above the band gap of 2.48 eV, of which a film 500 nm thick on a mirror, with no reflection at its front, absorbs 4.1 by direct transitions. With only the radiative loss of a perfect absorber with that gap, a film's efficiency would be 8.2%."]}, "run_times": {"this_property": ["HSE06 single point with band energies (12 atoms, 36 k-points, bands at 4 k-points): 20 s on 16 vCPUs (Intel Xeon).", "r²SCAN+rVV10 single point with independent-particle optics (12 atoms, 72 k-points, 112 bands, k·p interpolation between the k-points): 29 s on 4 vCPUs (Intel Xeon).", "r²SCAN+rVV10 single point with independent-particle optics (12 atoms, 72 k-points, 1 k-point for the optics, 20 empty bands): 17 s on 4 vCPUs (Intel Xeon).", "Together these used 8.4 vCPU-minutes."]}}